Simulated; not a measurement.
{"material": "P4/mmm CuAu(110) on P-3m1 CaMg₂Bi₂(0001)", "family": "metals on semiconductors and insulators", "design": {"substrate": "CaMg2Bi2", "film": "CuAu", "fit": 1}, "method": "One abrupt interface between two stoichiometric slabs in vacuum, at 0 K, with the film strained to the substrate. Indices are on the axes of each space group's standard setting. Each crystal was relaxed beforehand in r²SCAN+rVV10 in VASP. The learned potential PET-MAD ranked its faces and endings, and with D3 chose the arrangement, and but for magnetic metals and some other magnets set the film's thinning and inner displacements and each slab's far face, which DFT holds as they are. r²SCAN+rVV10 in our DFT code (PAW, 480 eV, dipole correction) relaxed up to 6 Å on each side of the interface, and the same atoms of each slab alone, for up to three pairs of endings. The values are those of the pair with the highest work of separation less the cost of its two cuts, which is the potential's less what the bare slabs gain in DFT. Band edges are those of the unstrained bulk crystals in HSE06, plus any spin–orbit shift, lined up by the atoms' potentials in each slab's middle, and followed to the interface along any field there. The spin–orbit shifts of CaMg₂Bi₂ are HSE06's own, on that build. They're how far the whole zone's edges move, against the mean potential, when the coupling is turned on.", "check_against_measurements": {"summary": "The barriers were compared with published measurements on 249 pairs, whatever face was measured and with a pair's two barriers related by its measured gap, and were 0.45 eV off for electrons and 0.53 for holes (root mean square), with the largest misses on wide gaps. Their differences between two substrates under one metal beat predicting none, though for electrons only narrowly without the gaps of over 5 eV, but those between two metals on one substrate didn't: they were 0.44 eV off against 0.38, though 70% of those measured at 0.2 eV or more had the right sign. The works were compared with those of 62 pairs, mostly from liquid drops on ceramics or glass and then raised by 28% (the median by which the solid metals' calculated surface energies exceed their liquids' measured surface tensions), and were 0.76 J/m² too high on average, most of all on nitrides, SiC and diamond, and their differences were worse than predicting none (1.04 against 0.54 J/m²). The dipole is unchecked. Where two metals' barriers were calculated to differ by 0.65 eV or more, the measured difference was typically a third of that, so a ranking of metals is the calculation's, and may not hold in real contacts. The 25 electron barriers that were calculated at 0.6 eV or less, with 1.5 eV or more for holes, were 0.5 eV too low on average. About a fifth of the library was added after this comparison: most of its magnets, ordered alloys and semimetals, every crystal of over 24 atoms, and those with Pr, Nd or a noble gas. Eleven electron barriers with those metals, seven of them Cr's, were then 0.77 eV off, or 0.43 without Cr on BN, which was 2.2 eV too low. Three more were stopped unfinished.", "properties": {"electron barrier": {"bar": "missed, with an error in a change of substrate of 0.63 eV, against a bar of 0.40 and 1.31 for predicting no change", "least_change_taken_as_resolved": "0.65 eV"}, "hole barrier": {"bar": "missed, with an error in a change of substrate of 0.80 eV, against a bar of 0.40 and 1.71 for predicting no change", "least_change_taken_as_resolved": "0.8 eV"}}, "failed": {"a barrier's change between two metals on one substrate": "an error of 0.44 eV, against a bar of 0.40 and 0.38 for predicting no change", "work of separation": "an error in a change of 1.04 J/m², against a bar of 0.45 and 0.54 for predicting no change"}}, "known_limit": "Against measurements of liquid metals on crystals with a gap, this method's works of separation did worse than predicting no change. They are those of ideal, clean faces, and can be many times the measured ones, above all on diamond, SiC and nitrides.", "warnings": ["Nothing tests how far the two crystals would react in time, or whether this interface could be grown. Other faces, endings or oxygen contents can give very different values."], "caution": "Some of these results are doubtful; see the notes after them.", "substrate": {"formula": "CaMg2Bi2", "space_group": "P-3m1", "lattice_lengths_A": [4.734, 4.734, 7.651], "face": "(0001)", "cells_in_the_ending": 1, "outer_planes_before_relaxing": "Mg, Bi at 1.0 Å, Ca at 2.8 Å", "on_the_relaxed_bare_face": "each element's outermost atom lies at a depth of 0.0 Å for Mg, 0.6 Å for Bi and 2.6 Å for Ca", "hse06_gap_eV": 0.5, "r2scan_rvv10_gap_without_spin_orbit_coupling_eV": 1.05, "spin_orbit_coupling_included": true, "bare_ionisation_energy_eV": 3.22, "bare_electron_affinity_eV": 2.72}, "film": {"formula": "CuAu", "space_group": "P4/mmm", "lattice_lengths_A": null, "face": "(110)", "cells_in_the_ending": 1, "outer_planes_before_relaxing": "CuAu, CuAu at 2.0 Å", "on_the_relaxed_bare_face": "each element's outermost atom lies at a depth of 0.0 Å for Au and 0.1 Å for Cu", "note": "The lattice lengths are the unstrained crystal's, and the bare levels the strained film's.", "bare_work_function_eV": 4.89}, "fit": null, "values": {"electron_barrier_eV": null, "hole_barrier_eV": null, "work_of_separation_J_per_m2": 1.5, "shortest_distance_across_A": 2.55, "interface_dipole_eV": null}, "standard_errors": {"electron_barrier_eV": null, "hole_barrier_eV": null, "interface_dipole_eV": null}, "definitions": {"electron_barrier_eV": "The substrate's conduction edge less the Fermi level.", "hole_barrier_eV": "The Fermi level less the substrate's valence edge.", "work_of_separation_J_per_m2": "The energy to part the interface into two relaxed slabs, with the film still strained.", "shortest_distance_across_A": "The shortest distance between an atom of the substrate and one of the film.", "interface_dipole_eV": "How far joining raises the film's levels against the substrate's, from where a common vacuum level puts them.", "standard_errors": "Rough allowances for tied endings, a field in a slab, charge in r²SCAN's bands or a semimetal's gap on the k-mesh. They aren't statistical, and leave out the method's own error."}, "search": ["the learned potential PET-MAD, with D3's dispersion, relaxed 32 placings, and has a work of separation of 1.64 J/m² for this one", "CaMg₂Bi₂ ends, before relaxing and in one cell of its face, in Mg, Bi at 1.0 Å, Ca at 2.8 Å", "CuAu ends, before relaxing and in one cell of its face, in CuAu, CuAu at 2.0 Å", "CuAu's (110) is (100) on the fcc-like axes that are often used for it"], "other_endings": [], "bonding": "shortest distance across 2.55 Å (Cu–Mg, the film's atom first); contacts within 1.17 times their covalent radii and 0.7 Å of both atoms' shortest: Cu–Mg 8.6 per nm² at 2.55–2.88 Å, Au–Mg 10.3 per nm² at 2.65–3.11 Å, Cu–Bi 3.4 per nm² at 2.98–2.99 Å, Au–Bi 3.4 per nm² at 3.00–3.01 Å", "structure": {"cell_A": [[0.0, 8.2, 0.0], [-7.101, -4.1, 0.0], [0.0, 0.0, 46.08]], "symbols": "Mg Bi Ca Bi Mg Mg Bi Ca Bi Mg Mg Bi Ca Bi Mg Mg Bi Ca Bi Mg Mg Bi Ca Bi Mg Mg Bi Ca Bi Mg Mg Bi Ca Bi Mg Mg Bi Ca Bi Mg Mg Bi Ca Bi Mg Cu Au Cu Au Cu Au Cu Au Cu Au Cu Au Cu Au Cu Au Cu Au Cu Au Cu Au Cu Au Cu Au Cu Au Cu Au Cu Au Cu Au Cu Au Cu Au Cu Au Cu Au Cu Au Cu Au Cu Au", "substrate_atoms": 45, "positions_from_the_learned_potential_A": [[-2.37, 1.37, 6.72], [-4.73, 2.74, 7.34], [-4.73, 0.0, 9.3], [-2.37, 1.37, 11.16], [-4.73, 2.73, 12.16], [-2.37, 1.37, 14.13], [-4.73, 2.73, 15.12], [-4.73, -0.0, 16.97], [-2.37, 1.37, 18.82], [-4.73, 2.73, 19.81], [-2.37, 1.37, 21.78], [-4.75, 2.72, 22.78], [-4.61, -0.07, 24.65], [-2.36, 1.38, 26.77], [-5.06, 2.54, 27.3], [-4.74, -2.73, 6.72], [-7.1, -1.36, 7.34], [-7.1, 4.1, 9.3], [-4.73, -2.73, 11.16], [-7.1, -1.37, 12.16], [-4.73, -2.73, 14.13], [-7.1, -1.37, 15.12], [0.0, 0.0, 16.97], [-4.73, -2.73, 18.82], [-7.1, -1.37, 19.81], [-4.73, -2.73, 21.78], [-0.0, 2.75, 22.78], [-7.1, -3.95, 24.64], [-4.72, 5.47, 26.78], [-6.99, -0.97, 27.4], [-0.0, 5.47, 6.72], [-2.37, -1.36, 7.34], [-2.36, 4.1, 9.3], [0.0, 5.47, 11.16], [-2.37, 6.83, 12.16], [0.0, 5.47, 14.13], [-2.37, 6.83, 15.12], [-2.37, 4.1, 16.97], [0.0, 5.47, 18.82], [-2.37, 6.83, 19.81], [0.0, 5.47, 21.78], [-2.36, 6.83, 22.78], [-2.51, 4.01, 24.65], [-0.04, 5.45, 25.86], [-1.97, 6.74, 27.4], [-2.45, 4.06, 39.26], [-3.34, 1.5, 39.36], [-4.23, 3.04, 37.38], [-1.56, 2.53, 37.33], [-2.46, 4.06, 35.35], [-3.34, 1.5, 35.35], [-4.24, 3.03, 33.38], [-1.55, 2.53, 33.37], [-2.44, 4.07, 31.4], [-3.31, 1.46, 31.45], [-4.24, 3.03, 29.67], [-1.6, 2.62, 29.34], [-6.0, 2.01, 39.26], [-6.89, -0.55, 39.36], [-0.68, 5.09, 37.38], [-5.11, 0.48, 37.33], [-6.01, 2.01, 35.35], [-6.89, -0.55, 35.35], [-0.68, 5.09, 33.32], [-5.14, 0.47, 33.35], [-6.01, 2.01, 31.33], [-6.88, -0.58, 31.32], [-0.59, 5.13, 29.33], [-5.1, 0.5, 29.29], [-0.68, 0.99, 39.26], [-1.57, 6.62, 39.36], [-2.45, -0.04, 37.38], [-6.89, 3.55, 37.33], [-0.68, 0.99, 35.35], [-1.57, 6.63, 35.35], [-2.45, -0.06, 33.38], [-6.91, 3.54, 33.35], [-0.66, 0.99, 31.32], [-1.58, 6.65, 31.32], [-2.44, 0.09, 29.42], [-6.86, 3.56, 29.29], [-4.23, -1.06, 39.26], [-5.12, 4.57, 39.36], [-6.0, -2.09, 37.38], [-3.34, 5.6, 37.33], [-4.23, -1.06, 35.35], [-5.12, 4.58, 35.35], [-6.01, -2.07, 33.38], [-3.33, 5.61, 33.37], [-4.21, -1.05, 31.32], [-5.13, 4.62, 31.45], [-5.86, -2.13, 29.42], [-3.27, 5.5, 29.34]], "relaxed_positions_A": [[-2.37, 1.37, 6.72], [-4.73, 2.74, 7.34], [-4.73, 0.0, 9.3], [-2.37, 1.37, 11.16], [-4.73, 2.73, 12.16], [-2.37, 1.37, 14.13], [-4.73, 2.73, 15.12], [-4.73, 0.0, 16.97], [-2.37, 1.37, 18.82], [-4.73, 2.73, 19.81], [-2.37, 1.37, 21.78], [-4.75, 2.72, 22.77], [-4.6, -0.07, 24.63], [-2.37, 1.39, 26.75], [-5.06, 2.58, 27.33], [-4.74, -2.73, 6.72], [-7.1, -1.36, 7.34], [-7.1, 4.1, 9.3], [-4.73, -2.73, 11.16], [-7.1, -1.37, 12.16], [-4.73, -2.73, 14.13], [-7.1, -1.37, 15.12], [0.0, 0.0, 16.97], [-4.73, -2.73, 18.82], [-7.1, -1.37, 19.81], [-4.73, -2.73, 21.78], [0.0, 2.75, 22.77], [-7.1, -3.95, 24.63], [-4.7, 5.49, 26.74], [-7.01, -1.01, 27.39], [-0.0, 5.47, 6.72], [-2.37, -1.36, 7.34], [-2.36, 4.1, 9.3], [0.0, 5.47, 11.16], [-2.37, 6.83, 12.16], [0.0, 5.47, 14.13], [-2.37, 6.83, 15.12], [-2.37, 4.1, 16.97], [0.0, 5.47, 18.82], [-2.37, 6.83, 19.81], [0.0, 5.47, 21.78], [-2.35, 6.82, 22.77], [-2.51, 4.02, 24.64], [-0.03, 5.45, 25.89], [-1.98, 6.76, 27.4], [-2.46, 4.06, 39.28], [-3.35, 1.5, 39.38], [-4.23, 3.03, 37.4], [-1.57, 2.52, 37.35], [-2.46, 4.06, 35.37], [-3.35, 1.5, 35.37], [-4.23, 3.04, 33.4], [-1.56, 2.53, 33.39], [-2.45, 4.06, 31.43], [-3.32, 1.44, 31.47], [-4.23, 3.03, 29.69], [-1.61, 2.64, 29.37], [-6.01, 2.01, 39.28], [-6.9, -0.55, 39.38], [-0.68, 5.08, 37.4], [-5.12, 0.47, 37.35], [-6.01, 2.01, 35.37], [-6.9, -0.55, 35.37], [-0.68, 5.08, 33.32], [-5.15, 0.46, 33.38], [-6.0, 2.01, 31.38], [-6.87, -0.58, 31.33], [-0.58, 5.13, 29.3], [-5.1, 0.51, 29.33], [-0.68, 0.98, 39.28], [-1.57, 6.62, 39.38], [-2.46, -0.04, 37.4], [-6.89, 3.55, 37.35], [-0.69, 0.98, 35.37], [-1.57, 6.62, 35.37], [-2.45, -0.07, 33.4], [-6.91, 3.54, 33.38], [-0.67, 0.99, 31.34], [-1.58, 6.64, 31.33], [-2.4, 0.1, 29.45], [-6.85, 3.54, 29.33], [-4.23, -1.07, 39.28], [-5.12, 4.57, 39.38], [-6.01, -2.09, 37.4], [-3.34, 5.6, 37.35], [-4.24, -1.07, 35.37], [-5.12, 4.57, 35.37], [-6.03, -2.08, 33.41], [-3.33, 5.61, 33.39], [-4.21, -1.06, 31.34], [-5.14, 4.62, 31.47], [-5.86, -2.13, 29.43], [-3.25, 5.49, 29.36]], "largest_force_eV_per_A": 0.025}, "notes_on_the_results": {"warnings": ["The calculated cell of CuAu differs in shape from its measured one by over 5%, so the fit and the strains may not be the real crystal's.", "The comparison with measurements had no search of the whole zone, and took every spin–orbit shift from r²SCAN, so it doesn't test how the edges of CaMg₂Bi₂ are found here."], "why_null": "Values of lattice_lengths_A, electron_barrier_eV, hole_barrier_eV, interface_dipole_eV and fit that aren't known to be sound are left out."}, "run_times": ["structure search with the learned potential PET-MAD and D3 (93 atoms): 128 s on 16 vCPUs (AMD EPYC).", "r²SCAN+rVV10 potentials and edges of a bulk crystal in our DFT code (5 atoms): 5 s on 16 vCPUs (AMD EPYC).", "HSE06 band edges of a bulk crystal in our DFT code (5 atoms): 15 s on 16 vCPUs (AMD EPYC).", "r²SCAN+rVV10 relaxation of a slab in our DFT code, 3 runs (45 to 93 atoms): 27 to 188 s each on 16 vCPUs (Intel Xeon).", "r²SCAN+rVV10 single point of a slab in our DFT code (93 atoms): 307 s on 60 vCPUs (Intel Xeon).", "r²SCAN+rVV10 single point of a slab in our DFT code, 2 runs (45 to 48 atoms): 121 to 217 s each on 16 vCPUs (Intel Xeon).", "HSE06 band edges of CaMg₂Bi₂, at listed points and over the zone, in our DFT code (5 atoms): 13 s on 16 vCPUs (AMD EPYC).", "HSE06 band edges of CaMg₂Bi₂ over the zone, without and with spin–orbit coupling, each started from r²SCAN, in our DFT code (5 atoms): 109 s on 16 vCPUs (Intel Xeon)."]}